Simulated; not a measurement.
{"title": "GeBr₂ leaving (*Ge)₂GeBr₂, on Ge(100)-(2×1), with one H on each dimer atom (after 1 HBr)", "sort": "desorption of a product", "process": "chemical etching, by neutral molecules or atoms in a vacuum, with no ions, light or solvent", "equation": "(*Ge)₂GeBr₂ → the surface without it + GeBr₂(g)", "notation": "A star marks an atom that is bound to the rest of the solid, a dot a dangling bond, and (g) one molecule or atom in the gas.", "surface": "Ge(100)-(2×1), with one H on each dimer atom. On the reacting Ge atom, Br took the place of H. The surface had already been through (*Ge)₂(*GeH)GeBr + HBr(g) → (*Ge)₂GeBr₂ + *GeH₂. Each earlier step gave the lowest such product that a search found, whatever its barrier.", "series": [{"series": "A surface atom desorbs with its end groups (the atom's end groups: Br₂; the atom's bonds to the solid: 2; the earlier steps: 1 × HBr; what leaves with it: Br₂)", "what_changes": "the surface and its site", "here": "Ge(100)-(2×1), with one H on each dimer atom; site 1; (*Ge)₂GeBr₂"}, {"series": "A surface atom desorbs with its end groups (the surface: Ge(100)-(2×1), with one H on each dimer atom; the site: 1; the atom's end groups: X₂; the atom's bonds to the solid: 2; the earlier steps: 1 × HX; what leaves with it: X₂)", "what_changes": "the halogen X", "here": "Br"}], "method": {"slab": "The slab was cut from the bulk crystal, with 7 atomic layers and an H-capped back. The lowest 2 layers and their H are held. For this record DFT relaxed all but the 32 held atoms of the slab's 82 (Ge₅₆H₂₄Br₂), in a periodic cell of 11.31 by 11.31 Å at 90° (1.28 nm²) that is 25 Å high. The cell's sides and the held atoms' places were set beforehand, with our DFT code, another plane-wave PAW code.", "dft": "Plane-wave PAW DFT in VASP 6.6.1, with a cutoff of 500 eV, a 2×2 mesh of k-points shifted from Γ by 0.5 and 0.5 of a step, Gaussian smearing of 0.01 eV and a dipole correction. Each gas is one molecule in a box, at the same cutoff. The PAW datasets are VASP's Br_GW, Ge_GW, Ge_d and H_GW, whose projectors are applied in real space on slabs. Of an element's two, the one with the d shell as valence is for its atoms in the bonds that the search named, those that leave, those bound to N, O or F before the step, and a gas's. Structures were converged on r²SCAN+rVV10's own forces, to 0.045 eV/Å unless a doubt says otherwise, by our optimiser, in which a learned potential only chooses the next point. Each energy is then a single point from a fresh start, with its total moment held at a whole number. Where a closed shell on a slab had orbitals that polarise easily, or a narrow gap, a start with opposed moments was tried too, and a triplet if that won, if the gap was narrow or, in r²SCAN+rVV10, if one atom had filled and empty levels close together. A molecule with a small gap was tried at other total moments. Other methods began from r²SCAN+rVV10's moments, and on a slab kept an open shell's total. The lowest state is given, and that search can miss a lower one. The values in HSE06-D3(BJ), rev-vdW-DF2 and RPBE are such single points on r²SCAN+rVV10's structures, and not those methods' own minima or saddles. RPBE has no dispersion term, so can put a state that dispersion binds, as it does a large adsorbed molecule, far too high. Short launches in RPBE start each run, seed its spins, and print the charges of r²SCAN+rVV10's orbitals, which they then hold still. Their energies and forces, of which VASP can warn, aren't used. HSE06's exact exchange is on VASP's coarser grid (PRECFOCK = Fast), which by an estimate puts about 1% of such cases off by 0.02 to 0.05 eV, or over 10% of a small value.", "search": "Paths were searched with the potential PET-MAD (PET-MAD-S 1.6, learned from r²SCAN without spin), with D3(BJ) added. From 2 choices of reacting atoms it relaxed 80 poses with the bonds half made, tried to climb from 9 of them to saddles, and drove the bonds from 10 other starts, and found 10 paths, repeats included. The choices were of these sorts: directly; with its two neighbours drawn together. 2 of the lowest paths were then tried in DFT. The record gives the lowest, preferring those without side reactions. A lower path, or another reaction altogether, may exist. Beside those counts, a second search from 27 new starts, with another learned potential, offered DFT no further path. The lowest product was also sought by a second search, from new starts.", "clusters": "A value “on a cluster” is the slab's in HSE06-D3(BJ), plus the named method's less HSE06-D3(BJ)'s on H18Br2Ge12, which is cut from each structure around the reacting atoms, with H on its 16 cut bonds. A gas is its own cluster. Those runs are PySCF's, all-electron and scalar-relativistic (X2C), with density fitting and no counterpoise correction. The functionals are in x2c-TZVPPall with added diffuse functions, and the VV10 and rVV10 terms are evaluated on densities that were converged without them. Whatever the cluster leaves out, such as most of a molecule's binding by dispersion, stays the hybrid's. As a test of the cut, the change from r²SCAN+rVV10 to HSE06-D3(BJ) in the reaction energy differs by 0.22 eV between cluster and slab, or 9% of that value. In six steps of deposition, ωB97M-V's values on a cluster lay a mean 0.07 eV (6%) from its values on the whole slab in our DFT code, mostly binding more, and 0.19 eV (25%) for one adsorption.", "zero_point_terms": "They are harmonic, from the vibrations of 13 atoms at and around the reacting bonds, with all the others held. DFT's are from central differences of 0.03 Å, which soften the turning of an X–H, so that a free H₂'s or HF's reads up to about 200i cm⁻¹. "}, "known_errors": ["Against seven measured activation energies of eliminations from silanes, halodisilanes and germanes in the gas, r²SCAN+rVV10 with zero-point terms was off by 0.18 eV on average (8%), and missed our mark on the changes between like reactions (0.28 eV off, or about 100% of their mean size). On those molecules ωB97M-V (7%) and CCSD(T) (5%) met our marks. Taking SiF₂, SiCl₂, GeCl₂ or GeBr₂ out of a whole dimer on a perfect (100) terrace needed about twice the energy that their measured desorption temperatures imply (2.1 eV or 93% more, for an assumed prefactor of 10¹⁴ per second), which missed our mark, so a real face probably loses them by another route. These checks, and any counts of repeated searches, are from calculations in our DFT code, another code. The quickest 26 of 28 steps that were searched afresh in both codes had the same sort of outcome, though in one a search found only a part of the path. Their r²SCAN+rVV10 barriers and other energies differed by a mean 0.018 eV (under 2%), and by at most 0.05 eV but for two reaction energies (0.13 and 0.28 eV), whose searches probably found different products. The other 2 weren't compared.", "In a random 44 steps with a whole barrier, a harder search from another seed moved that by a mean 0.04 eV (3%), and lowered no highest saddle by over 0.05 eV, but in two it found only a barrier 0.3 or 0.5 eV (5 or 48%) higher. Of eight with a partial or stray path, it lowered one by 1.05 eV (75% of those barriers' mean). Of 11 with no barrier, it gave a saddle in one. ", "Energies are electronic ones, extrapolated to no smearing, with no zero-point, thermal or entropy terms and no spin–orbit coupling. They hold for this slab and coverage, and the slab's size wasn't varied for this case.", "A surface that earlier steps prepared may not be in its lowest form. "], "doubts": ["Some of these results are doubtful; see the notes after them."], "reacting_bonds": {"mechanism_searched": "The reacting Ge atom and its Br₂ are drawn away from every atom that holds them.", "site_and_mechanism": "directly", "bonds_to_break": ["Ge49–Ge41", "Ge49–Ge42"]}, "outcome": "No saddle was found. The atoms were dragged into the product's bonding, and fell out of it when they were let go. So as far as it was followed, the step needs only the rise to the products apart. The rest of the way to the gas wasn't calculated.", "values": [{"quantity": "rise with no saddle", "definition": "The energy of the products apart less that of the surface before the step. r²SCAN+rVV10 found no saddle on the way. The other methods didn't test for one.", "eV": {"r²SCAN+rVV10": 2.54, "HSE06-D3(BJ)": 2.91, "rev-vdW-DF2": 1.91, "RPBE": 0.65, "ωB97M-V on a cluster": 2.91}, "agreement": "The slab's 3 methods with dispersion span 1.00 eV, or 39% of r²SCAN+rVV10's value.", "zero_point_term_to_add_eV": {"r²SCAN+rVV10": -0.06}}, {"quantity": "reaction energy", "definition": "The energy of the products apart less that of the surface before the step. It's negative where the step releases energy. The surface after is the lowest of 2 relaxed forms.", "eV": {"r²SCAN+rVV10": 2.54, "HSE06-D3(BJ)": 2.91, "rev-vdW-DF2": 1.91, "RPBE": 0.65, "ωB97M-V on a cluster": 2.91}, "agreement": "The slab's 3 methods with dispersion agree on the sign, and span 1.00 eV, or 39% of r²SCAN+rVV10's value. RPBE, without dispersion, has the same sign as r²SCAN+rVV10.", "zero_point_term_to_add_eV": {"r²SCAN+rVV10": -0.06}}], "notes": ["A separate search over sites and conformers found no product of this equation alone that lies more than 0.05 eV below this path's."], "states": {"about": "All of these are r²SCAN+rVV10's, unless a key names another method. An atom's number is its place in the cell, and a bonded neighbour is any atom within about 1.3 times the sum of the covalent radii, which at a saddle can be a mere contact. Energies count from the surface before the step, with any arriving gas far away. Stiff vibrations are the harmonic ones above 1300 cm⁻¹, of the atoms around the reacting bonds alone. A slab's gap and edges are those of the whole thin slab at its k-points, surface states and underside included, so they aren't the material's own. Those points omit Γ, so they can overstate even the slab's gap, and serve only to compare states. Where a molecule has no bound empty level, its LUMO is a state of its box. The dipole is the whole cell's, and is positive where its positive end is on top. Bader's charges are left out where their basins were doubtful, and on a slab with covalent bonds between like atoms, where their signs can mislead. Hirshfeld's are on another scale, and are usually several times smaller. ", "in_order": [{"state": "the surface before the step", "is": "a minimum", "energy_eV": 0.0, "lengths_Å": {"Ge49–Ge41": 2.44, "Ge49–Ge42": 2.44}, "stiff_vibrations_per_cm": [2091, 2092], "bonded_neighbours_Å": {"Ge41": "Ge49 2.44, Ge56 2.44, Ge36 2.45, Ge33 2.47", "Ge42": "Ge49 2.44, Ge50 2.44, Ge37 2.45, Ge34 2.47", "Ge49": "Br80 2.33, Br81 2.34, Ge42 2.44, Ge41 2.44"}, "hirshfeld_charges_e": {"Ge41": -0.01, "Ge42": -0.01, "Ge49": 0.15}, "gap_eV": {"r²SCAN+rVV10": 1.48, "HSE06-D3(BJ)": 1.85}, "band_edges_from_the_vacuum_eV": {"r²SCAN+rVV10": {"highest_filled": -5.22, "lowest_empty": -3.74}, "HSE06-D3(BJ)": {"highest_filled": -5.41, "lowest_empty": -3.57}}, "dipole_e_Å": -0.24}, {"state": "the path's start", "is": "a minimum", "energy_eV": 0.0, "lengths_Å": {"Ge49–Ge41": 2.44, "Ge49–Ge42": 2.44}}, {"state": "the path's end", "is": "no minimum, but the point to which the atoms were dragged", "energy_eV": 1.72, "lengths_Å": {"Ge49–Ge41": 3.07, "Ge49–Ge42": 3.53}}, {"state": "the surface after the step", "is": "a minimum", "stiff_vibrations_per_cm": [2061, 2063], "bonded_neighbours_Å": {"Ge41": "Ge36 2.45, Ge33 2.49, Ge56 2.56", "Ge42": "Ge37 2.45, Ge34 2.49, Ge50 2.56"}, "hirshfeld_charges_e": {"Ge41": 0.01, "Ge42": 0.01}, "gap_eV": {"r²SCAN+rVV10": 0.47, "HSE06-D3(BJ)": 0.73}, "band_edges_from_the_vacuum_eV": {"r²SCAN+rVV10": {"highest_filled": -5.07, "lowest_empty": -4.61}, "HSE06-D3(BJ)": {"highest_filled": -5.23, "lowest_empty": -4.5}}, "dipole_e_Å": -0.08}, {"state": "the leaving gas", "is": "a molecule of GeBr₂", "bonded_neighbours_Å": {"Ge49": "Br80 2.34, Br81 2.34"}, "hirshfeld_charges_e": {"Ge49": 0.31}, "homo_lumo_gap_eV": {"r²SCAN+rVV10": 3.19, "HSE06-D3(BJ)": 3.88}}]}, "structures": {"about": "Positions in Å of the reacting groups and the atoms that hold them, with the vacuum along +z. The minima and saddles are r²SCAN+rVV10's. The slab is periodic in its plane, so two bonded atoms may be printed a cell apart.", "the path's start": "Ge33 2.78 5.68 12.71; Ge34 5.64 8.53 12.72; Ge36 5.72 2.87 12.54; Ge37 8.45 5.60 12.53; Ge41 4.24 4.15 14.00; Ge42 7.16 7.08 14.01; Ge49 5.69 5.62 15.31; Ge50 9.03 7.98 15.31; Ge56 3.33 2.29 15.30; Br80 4.37 6.97 16.68; Br81 6.83 4.44 16.97", "the surface after the step": "Ge33 2.85 5.68 12.73; Ge34 5.63 8.47 12.73; Ge36 5.72 2.91 12.50; Ge37 8.41 5.60 12.50; Ge41 4.57 4.44 14.03; Ge42 6.88 6.75 14.03; Ge50 8.85 7.81 15.26; Ge56 3.50 2.46 15.26"}, "notes_on_the_results": {"doubts": ["Another proposed path, which might be lower, came to nothing in DFT. What was to leave only moved into another bond."]}, "run_times": ["search for the lowest product with the learned potential PET-MAD and D3(BJ), 2 runs (82 atoms): 109 to 248 s each on 16 vCPUs (AMD EPYC, Intel Xeon).", "relaxations with the learned potential PET-MAD and D3(BJ) (82 atoms): 119 s on 8 vCPUs (AMD EPYC).", "search for the step's paths with the learned potential PET-MAD and D3(BJ) (82 atoms): 923 s on 16 vCPUs (AMD EPYC).", "starts for a second search with the learned potential PET-MAD and D3(BJ) (82 atoms): 217 s on 8 vCPUs (AMD EPYC).", "searches for saddles and their ends with a learned potential, and not DFT (82 atoms): 76 s on one shared H100.", "first guesses at the step's saddles with the learned potential PET-MAD and D3(BJ) (82 atoms): 237 s on 16 vCPUs (AMD EPYC).", "relaxations with a learned potential, and not DFT (79 atoms): 11 s on one shared H100.", "checks of the proposed structures with the learned potential PET-MAD and D3(BJ) (82 atoms): 30 s on 8 vCPUs (AMD EPYC).", "single points of a molecule or a capped cluster in HSE06-D3(BJ), ωB97M-V, r²SCAN+rVV10, in a triple-zeta basis, in PySCF, 2 runs (29 to 32 atoms): 413 to 598 s each on 32 vCPUs (AMD EPYC, Intel Xeon).", "single points of a molecule or a capped cluster in HSE06-D3(BJ), ωB97M-V, r²SCAN+rVV10, in a triple-zeta basis, in PySCF (3 atoms): 23 s on 8 vCPUs (AMD EPYC)."]}